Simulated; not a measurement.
{"formula": "(H3O)Al(H5O2)F5·2H2O", "space_group": "Pc", "property": "Raman spectrum", "method": {"name": "harmonic modes at Γ, from force constants by displacements in r²SCAN+rVV10, and Born charges and Raman tensors by perturbation theory in r²SCAN, with Placzek's formula for a powder's areas at 532 nm and 300 K, off resonance", "program": "The DFT code, with our own scripts for the modes, their symmetries and their areas", "known_error": "In our tests on 40 insulators, half of 110 measured Raman lines were met within 1.4%, and nine in ten within 7%; the line of largest area was the one that is measured strongest in 8 of 10 crystals (whose spectra we took from memory), and no efficiency was set against a measured one."}, "notes": ["Strongest means of largest area. Widths aren't calculated, and a narrow line may stand taller.", "Only a few kinds of bond are examined in naming a mode's motion, so it may also stretch others.", "Stability away from Γ wasn't calculated.", "The remaining notes are on the crystal's structure and ground state.", "The gap in r²SCAN+rVV10 is typically 20 to 30% too narrow, by our tests."], "caution": "Some of these results are doubtful; see the notes after them.", "structure": {"cell": {"a": 7.798, "b": 3.635, "c": 13.51, "beta": 108.46}, "sites": [["Al", "2a", -0.0009, 0.017, 0.0008], ["O", "2a", 0.1544, 0.3878, 0.7855], ["O", "2a", 0.4704, 0.3087, 0.1751], ["O", "2a", 0.5001, 0.3542, 0.4966], ["O", "2a", 0.5375, 0.3173, 0.8339], ["O", "2a", 0.8506, 0.3864, 0.216], ["H", "2a", 0.1671, 0.2188, 0.7307], ["H", "2a", 0.1678, 0.2412, 0.8497], ["H", "2a", 0.3463, 0.2109, 0.1543], ["H", "2a", 0.3911, 0.2003, 0.4792], ["H", "2a", 0.4849, 0.4365, 0.1142], ["H", "2a", 0.5065, 0.4831, 0.7632], ["H", "2a", 0.5217, 0.4548, 0.8956], ["H", "2a", 0.606, 0.1915, 0.519], ["H", "2a", 0.6623, 0.2133, 0.8515], ["H", "2a", 0.8336, 0.2431, 0.1509], ["H", "2a", 0.8326, 0.2178, 0.2692], ["H", "2a", 1.003, 0.4964, 0.251], ["F", "2a", 0.1501, 0.0231, 0.1316], ["F", "2a", 0.1887, 0.0199, 0.952], ["F", "2a", 0.8067, 0.0243, 0.0477], ["F", "2a", 0.8437, 0.0244, 0.8693], ["F", "2a", 0.9975, 0.4809, 0.4997]], "relaxed_in": "r²SCAN+rVV10", "starting_structure": "a calculated one from the Materials Project"}, "values": {"lines_allowed_by_symmetry": 135, "strongest_line_cm-1": 3377, "strongest_line_percent_of_area": 11, "strongest_line_efficiency_1e-9_per_cm_per_sr": 13, "total_efficiency_1e-9_per_cm_per_sr": 130, "lines": [{"frequency_cm-1": 44, "symmetry": "A′", "area_percent_of_strongest": null, "kinetic_energy_and_motion": "O 75%"}, {"frequency_cm-1": 54, "symmetry": "A″", "area_percent_of_strongest": 2, "kinetic_energy_and_motion": "F 59%, O 22%, Al 15%"}, {"frequency_cm-1": 56, "symmetry": "A′", "area_percent_of_strongest": 2, "kinetic_energy_and_motion": "F 77%, Al 17%"}, {"frequency_cm-1": 60, "symmetry": "A″", "area_percent_of_strongest": "<1", "kinetic_energy_and_motion": "F 58%, O 34%"}, {"frequency_cm-1": 71, "symmetry": "A″", "area_percent_of_strongest": "<1", "kinetic_energy_and_motion": "O 81%"}, {"frequency_cm-1": 81, "symmetry": "A′", "area_percent_of_strongest": 1, "kinetic_energy_and_motion": "O 81%"}, {"frequency_cm-1": 95, "symmetry": "A′", "area_percent_of_strongest": 1, "kinetic_energy_and_motion": "O 85%"}, {"frequency_cm-1": 99, "symmetry": "A″", "area_percent_of_strongest": 3, "kinetic_energy_and_motion": "F 46%, O 35%"}, {"frequency_cm-1": 100, "symmetry": "A′", "area_percent_of_strongest": 6, "kinetic_energy_and_motion": "F 48%, O 44%"}, {"frequency_cm-1": 104, "symmetry": "A″", "area_percent_of_strongest": "<1", "kinetic_energy_and_motion": "O 71%, F 19%"}, {"frequency_cm-1": 121, "symmetry": "A″", "area_percent_of_strongest": "<1", "kinetic_energy_and_motion": "O 75%"}, {"frequency_cm-1": 126, "symmetry": "A′", "area_percent_of_strongest": 1, "kinetic_energy_and_motion": "O 62%, F 24%"}, {"frequency_cm-1": 135, "symmetry": "A′", "area_percent_of_strongest": 3, "kinetic_energy_and_motion": "O 68%, F 21%"}, {"frequency_cm-1": 143, "symmetry": "A″", "area_percent_of_strongest": "<1", "kinetic_energy_and_motion": "O 85%"}, {"frequency_cm-1": 152, "symmetry": "A″", "area_percent_of_strongest": 4, "kinetic_energy_and_motion": "O 54%, F 30%"}, {"frequency_cm-1": 156, "symmetry": "A′", "area_percent_of_strongest": 18, "kinetic_energy_and_motion": "O 65%, F 24%"}, {"frequency_cm-1": 171, "symmetry": "A″", "area_percent_of_strongest": 1, "kinetic_energy_and_motion": "F 49%, O 41%"}, {"frequency_cm-1": 171, "symmetry": "A′", "area_percent_of_strongest": 2, "kinetic_energy_and_motion": "O 61%, F 27%"}, {"frequency_cm-1": 177, "symmetry": "A″", "area_percent_of_strongest": 2, "kinetic_energy_and_motion": "O 59%, F 31%"}, {"frequency_cm-1": 180, "symmetry": "A′", "area_percent_of_strongest": 4, "kinetic_energy_and_motion": "O 66%, F 24%"}, {"frequency_cm-1": 186, "symmetry": "A″", "area_percent_of_strongest": "<1", "kinetic_energy_and_motion": "O 53%, F 38%"}, {"frequency_cm-1": 191, "symmetry": "A″", "area_percent_of_strongest": 2, "kinetic_energy_and_motion": "F 64%, O 30%"}, {"frequency_cm-1": 199, "symmetry": "A′", "area_percent_of_strongest": "<1", "kinetic_energy_and_motion": "F 90%"}, {"frequency_cm-1": 205, "symmetry": "A″", "area_percent_of_strongest": "<1", "kinetic_energy_and_motion": "F 66%, O 28%"}, {"frequency_cm-1": 206, "symmetry": "A″", "area_percent_of_strongest": "<1", "kinetic_energy_and_motion": "F 71%, O 24%"}, {"frequency_cm-1": 208, "symmetry": "A′", "area_percent_of_strongest": "<1", "kinetic_energy_and_motion": "F 87%"}, {"frequency_cm-1": 211, "symmetry": "A′", "area_percent_of_strongest": "<1", "kinetic_energy_and_motion": "F 52%, O 41%"}, {"frequency_cm-1": 221, "symmetry": "A′", "area_percent_of_strongest": 7, "kinetic_energy_and_motion": "F 56%, O 38%"}, {"frequency_cm-1": 227, "symmetry": "A″", "area_percent_of_strongest": 5, "kinetic_energy_and_motion": "O 54%, F 37%"}, {"frequency_cm-1": 231, "symmetry": "A′", "area_percent_of_strongest": 2, "kinetic_energy_and_motion": "F 49%, O 41%"}, {"frequency_cm-1": 235, "symmetry": "A″", "area_percent_of_strongest": 7, "kinetic_energy_and_motion": "O 54%, F 38%"}, {"frequency_cm-1": 244, "symmetry": "A′", "area_percent_of_strongest": 13, "kinetic_energy_and_motion": "O 66%, F 25%"}, {"frequency_cm-1": 245, "symmetry": "A″", "area_percent_of_strongest": 5, "kinetic_energy_and_motion": "O 56%, F 35%"}, {"frequency_cm-1": 261, "symmetry": "A′", "area_percent_of_strongest": 1, "kinetic_energy_and_motion": "F 47%, O 42%"}, {"frequency_cm-1": 265, "symmetry": "A″", "area_percent_of_strongest": 1, "kinetic_energy_and_motion": "O 73%, F 16%"}, {"frequency_cm-1": 272, "symmetry": "A′", "area_percent_of_strongest": 11, "kinetic_energy_and_motion": "O 54%, F 22%"}, {"frequency_cm-1": 291, "symmetry": "A″", "area_percent_of_strongest": 6, "kinetic_energy_and_motion": "F 63%, O 28%"}, {"frequency_cm-1": 292, "symmetry": "A′", "area_percent_of_strongest": 3, "kinetic_energy_and_motion": "O 64%, F 23%"}, {"frequency_cm-1": 298, "symmetry": "A″", "area_percent_of_strongest": 2, "kinetic_energy_and_motion": "O 67%, F 18%"}, {"frequency_cm-1": 310, "symmetry": "A″", "area_percent_of_strongest": 3, "kinetic_energy_and_motion": "F 67%, O 20%"}, {"frequency_cm-1": 314, "symmetry": "A′", "area_percent_of_strongest": "<1", "kinetic_energy_and_motion": "F 55%, O 38%"}, {"frequency_cm-1": 318, "symmetry": "A″", "area_percent_of_strongest": "<1", "kinetic_energy_and_motion": "F 51%, Al 37%"}, {"frequency_cm-1": 338, "symmetry": "A′", "area_percent_of_strongest": 2, "kinetic_energy_and_motion": "F 52%, Al 35%"}, {"frequency_cm-1": 346, "symmetry": "A″", "area_percent_of_strongest": "<1", "kinetic_energy_and_motion": "F 70%, O 19%"}, {"frequency_cm-1": 382, "symmetry": "A′", "area_percent_of_strongest": 5, "kinetic_energy_and_motion": "F 77%, O 17%"}, {"frequency_cm-1": 388, "symmetry": "A″", "area_percent_of_strongest": "<1", "kinetic_energy_and_motion": "F 80%"}, {"frequency_cm-1": 397, "symmetry": "A′", "area_percent_of_strongest": "<1", "kinetic_energy_and_motion": "F 67%, Al 15%"}, {"frequency_cm-1": 402, "symmetry": "A′", "area_percent_of_strongest": 3, "kinetic_energy_and_motion": "F 83%"}, {"frequency_cm-1": 407, "symmetry": "A′", "area_percent_of_strongest": 2, "kinetic_energy_and_motion": "F 71%, O 16%"}, {"frequency_cm-1": 415, "symmetry": "A″", "area_percent_of_strongest": 2, "kinetic_energy_and_motion": "F 76%"}, {"frequency_cm-1": 423, "symmetry": "A″", "area_percent_of_strongest": 2, "kinetic_energy_and_motion": "F 68%"}, {"frequency_cm-1": 437, "symmetry": "A′", "area_percent_of_strongest": 2, "kinetic_energy_and_motion": "O 67%, F 17%"}, {"frequency_cm-1": 467, "symmetry": "A″", "area_percent_of_strongest": "<1", "kinetic_energy_and_motion": "O 70%, H 16%"}, {"frequency_cm-1": 527, "symmetry": "A″", "area_percent_of_strongest": "<1", "kinetic_energy_and_motion": "F 84%"}, {"frequency_cm-1": 527, "symmetry": "A′", "area_percent_of_strongest": 12, "kinetic_energy_and_motion": "F 87%"}, {"frequency_cm-1": 543, "symmetry": "A′", "area_percent_of_strongest": 2, "kinetic_energy_and_motion": "H 38%, F 32%, Al 27%"}, {"frequency_cm-1": 559, "symmetry": "A″", "area_percent_of_strongest": "<1", "kinetic_energy_and_motion": "H 73%"}, {"frequency_cm-1": 564, "symmetry": "A′", "area_percent_of_strongest": "<1", "kinetic_energy_and_motion": "H 49%, Al 31%, F 15%"}, {"frequency_cm-1": 585, "symmetry": "A″", "area_percent_of_strongest": 2, "kinetic_energy_and_motion": "Al 45%, F 28%, H 25%"}, {"frequency_cm-1": 587, "symmetry": "A′", "area_percent_of_strongest": "<1", "kinetic_energy_and_motion": "Al 36%, H 33%, F 30%"}, {"frequency_cm-1": 607, "symmetry": "A″", "area_percent_of_strongest": "<1", "kinetic_energy_and_motion": "H 84%"}, {"frequency_cm-1": 623, "symmetry": "A′", "area_percent_of_strongest": 2, "kinetic_energy_and_motion": "F 48%, H 32%"}, {"frequency_cm-1": 624, "symmetry": "A″", "area_percent_of_strongest": 1, "kinetic_energy_and_motion": "F 79%, Al 21%"}, {"frequency_cm-1": 625, "symmetry": "A′", "area_percent_of_strongest": 3, "kinetic_energy_and_motion": "H 45%, F 36%"}, {"frequency_cm-1": 635, "symmetry": "A′", "area_percent_of_strongest": 5, "kinetic_energy_and_motion": "H 74%, O 23%"}, {"frequency_cm-1": 636, "symmetry": "A″", "area_percent_of_strongest": 3, "kinetic_energy_and_motion": "O 71%"}, {"frequency_cm-1": 643, "symmetry": "A′", "area_percent_of_strongest": 12, "kinetic_energy_and_motion": "O 52%, H 46%"}, {"frequency_cm-1": 645, "symmetry": "A″", "area_percent_of_strongest": 1, "kinetic_energy_and_motion": "H 85%"}, {"frequency_cm-1": 651, "symmetry": "A′", "area_percent_of_strongest": 2, "kinetic_energy_and_motion": "H 81%"}, {"frequency_cm-1": 654, "symmetry": "A″", "area_percent_of_strongest": 2, "kinetic_energy_and_motion": "Al 38%, F 24%, H 23%"}, {"frequency_cm-1": 657, "symmetry": "A″", "area_percent_of_strongest": 1, "kinetic_energy_and_motion": "H 87%"}, {"frequency_cm-1": 691, "symmetry": "A′", "area_percent_of_strongest": "<1", "kinetic_energy_and_motion": "H 96%"}, {"frequency_cm-1": 716, "symmetry": "A″", "area_percent_of_strongest": "<1", "kinetic_energy_and_motion": "H 95%"}, {"frequency_cm-1": 723, "symmetry": "A′", "area_percent_of_strongest": 1, "kinetic_energy_and_motion": "H 94%"}, {"frequency_cm-1": 739, "symmetry": "A″", "area_percent_of_strongest": "<1", "kinetic_energy_and_motion": "H 97%"}, {"frequency_cm-1": 741, "symmetry": "A′", "area_percent_of_strongest": "<1", "kinetic_energy_and_motion": "H 92%"}, {"frequency_cm-1": 748, "symmetry": "A″", "area_percent_of_strongest": 1, "kinetic_energy_and_motion": "H 92%"}, {"frequency_cm-1": 760, "symmetry": "A′", "area_percent_of_strongest": "<1", "kinetic_energy_and_motion": "H 93%"}, {"frequency_cm-1": 778, "symmetry": "A″", "area_percent_of_strongest": "<1", "kinetic_energy_and_motion": "H 94%"}, {"frequency_cm-1": 809, "symmetry": "A″", "area_percent_of_strongest": "<1", "kinetic_energy_and_motion": "H 96%"}, {"frequency_cm-1": 815, "symmetry": "A′", "area_percent_of_strongest": "<1", "kinetic_energy_and_motion": "H 96%"}, {"frequency_cm-1": 836, "symmetry": "A″", "area_percent_of_strongest": "<1", "kinetic_energy_and_motion": "H 90%"}, {"frequency_cm-1": 862, "symmetry": "A′", "area_percent_of_strongest": 1, "kinetic_energy_and_motion": "H 94%"}, {"frequency_cm-1": 875, "symmetry": "A″", "area_percent_of_strongest": "<1", "kinetic_energy_and_motion": "H 95%"}, {"frequency_cm-1": 879, "symmetry": "A′", "area_percent_of_strongest": 1, "kinetic_energy_and_motion": "H 95%"}, {"frequency_cm-1": 950, "symmetry": "A″", "area_percent_of_strongest": "<1", "kinetic_energy_and_motion": "H 94%"}, {"frequency_cm-1": 956, "symmetry": "A′", "area_percent_of_strongest": "<1", "kinetic_energy_and_motion": "H 97%"}, {"frequency_cm-1": 987, "symmetry": "A′", "area_percent_of_strongest": 6, "kinetic_energy_and_motion": "H 91%"}, {"frequency_cm-1": 988, "symmetry": "A″", "area_percent_of_strongest": "<1", "kinetic_energy_and_motion": "H 91%"}, {"frequency_cm-1": 995, "symmetry": "A′", "area_percent_of_strongest": 3, "kinetic_energy_and_motion": "H 95%"}, {"frequency_cm-1": 1011, "symmetry": "A″", "area_percent_of_strongest": "<1", "kinetic_energy_and_motion": "H 93%"}, {"frequency_cm-1": 1027, "symmetry": "A″", "area_percent_of_strongest": "<1", "kinetic_energy_and_motion": "H 95%"}, {"frequency_cm-1": 1029, "symmetry": "A′", "area_percent_of_strongest": "<1", "kinetic_energy_and_motion": "H 89%"}, {"frequency_cm-1": 1050, "symmetry": "A′", "area_percent_of_strongest": 2, "kinetic_energy_and_motion": "H 96%"}, {"frequency_cm-1": 1053, "symmetry": "A″", "area_percent_of_strongest": "<1", "kinetic_energy_and_motion": "H 93%"}, {"frequency_cm-1": 1243, "symmetry": "A′", "area_percent_of_strongest": "<1", "kinetic_energy_and_motion": "H 93%"}, {"frequency_cm-1": 1247, "symmetry": "A″", "area_percent_of_strongest": "<1", "kinetic_energy_and_motion": "H 93%"}, {"frequency_cm-1": 1325, "symmetry": "A′", "area_percent_of_strongest": "<1", "kinetic_energy_and_motion": "H 92%"}, {"frequency_cm-1": 1325, "symmetry": "A″", "area_percent_of_strongest": "<1", "kinetic_energy_and_motion": "H 92%"}, {"frequency_cm-1": 1580, "symmetry": "A′", "area_percent_of_strongest": 18, "kinetic_energy_and_motion": "H 95%"}, {"frequency_cm-1": 1616, "symmetry": "A″", "area_percent_of_strongest": 4, "kinetic_energy_and_motion": "H 96%"}, {"frequency_cm-1": 1624, "symmetry": "A′", "area_percent_of_strongest": "<1", "kinetic_energy_and_motion": "H 94%"}, {"frequency_cm-1": 1630, "symmetry": "A″", "area_percent_of_strongest": 1, "kinetic_energy_and_motion": "H 95%"}, {"frequency_cm-1": 1647, "symmetry": "A″", "area_percent_of_strongest": 1, "kinetic_energy_and_motion": "H 94%"}, {"frequency_cm-1": 1653, "symmetry": "A′", "area_percent_of_strongest": 1, "kinetic_energy_and_motion": "H 94%"}, {"frequency_cm-1": 1680, "symmetry": "A″", "area_percent_of_strongest": "<1", "kinetic_energy_and_motion": "H 95%"}, {"frequency_cm-1": 1681, "symmetry": "A′", "area_percent_of_strongest": 2, "kinetic_energy_and_motion": "H 95%"}, {"frequency_cm-1": 1706, "symmetry": "A′", "area_percent_of_strongest": "<1", "kinetic_energy_and_motion": "H 95%"}, {"frequency_cm-1": 1708, "symmetry": "A″", "area_percent_of_strongest": "<1", "kinetic_energy_and_motion": "H 95%"}, {"frequency_cm-1": 1763, "symmetry": "A′", "area_percent_of_strongest": "<1", "kinetic_energy_and_motion": "H 97%"}, {"frequency_cm-1": 1764, "symmetry": "A″", "area_percent_of_strongest": "<1", "kinetic_energy_and_motion": "H 97%"}, {"frequency_cm-1": 1797, "symmetry": "A′", "area_percent_of_strongest": 5, "kinetic_energy_and_motion": "H 93%"}, {"frequency_cm-1": 1806, "symmetry": "A″", "area_percent_of_strongest": "<1", "kinetic_energy_and_motion": "H 97%"}, {"frequency_cm-1": 1822, "symmetry": "A′", "area_percent_of_strongest": 9, "kinetic_energy_and_motion": "H 90%"}, {"frequency_cm-1": 1933, "symmetry": "A″", "area_percent_of_strongest": 5, "kinetic_energy_and_motion": "H 89%; stretches O–H"}, {"frequency_cm-1": 2830, "symmetry": "A′", "area_percent_of_strongest": 52, "kinetic_energy_and_motion": "H 92%; stretches O–H"}, {"frequency_cm-1": 2862, "symmetry": "A″", "area_percent_of_strongest": 29, "kinetic_energy_and_motion": "H 92%; stretches O–H"}, {"frequency_cm-1": 3093, "symmetry": "A″", "area_percent_of_strongest": 19, "kinetic_energy_and_motion": "H 95%; stretches O–H"}, {"frequency_cm-1": 3095, "symmetry": "A′", "area_percent_of_strongest": 26, "kinetic_energy_and_motion": "H 95%; stretches O–H"}, {"frequency_cm-1": 3181, "symmetry": "A′", "area_percent_of_strongest": 3, "kinetic_energy_and_motion": "H 93%; stretches O–H"}, {"frequency_cm-1": 3194, "symmetry": "A′", "area_percent_of_strongest": 22, "kinetic_energy_and_motion": "H 93%; stretches O–H"}, {"frequency_cm-1": 3209, "symmetry": "A″", "area_percent_of_strongest": 38, "kinetic_energy_and_motion": "H 94%; stretches O–H"}, {"frequency_cm-1": 3221, "symmetry": "A″", "area_percent_of_strongest": 22, "kinetic_energy_and_motion": "H 94%; stretches O–H"}, {"frequency_cm-1": 3269, "symmetry": "A′", "area_percent_of_strongest": 50, "kinetic_energy_and_motion": "H 95%; stretches O–H"}, {"frequency_cm-1": 3285, "symmetry": "A″", "area_percent_of_strongest": 9, "kinetic_energy_and_motion": "H 95%; stretches O–H"}, {"frequency_cm-1": 3348, "symmetry": "A′", "area_percent_of_strongest": 27, "kinetic_energy_and_motion": "H 95%; stretches O–H"}, {"frequency_cm-1": 3368, "symmetry": "A″", "area_percent_of_strongest": 24, "kinetic_energy_and_motion": "H 95%; stretches O–H"}, {"frequency_cm-1": 3377, "symmetry": "A′", "area_percent_of_strongest": 100, "kinetic_energy_and_motion": "H 94%; stretches O–H"}, {"frequency_cm-1": 3380, "symmetry": "A″", "area_percent_of_strongest": 54, "kinetic_energy_and_motion": "H 93%; stretches O–H"}, {"frequency_cm-1": 3405, "symmetry": "A′", "area_percent_of_strongest": 98, "kinetic_energy_and_motion": "H 96%; stretches O–H"}, {"frequency_cm-1": 3432, "symmetry": "A″", "area_percent_of_strongest": 10, "kinetic_energy_and_motion": "H 95%; stretches O–H"}, {"frequency_cm-1": 3468, "symmetry": "A′", "area_percent_of_strongest": 13, "kinetic_energy_and_motion": "H 92%; stretches O–H"}, {"frequency_cm-1": 3469, "symmetry": "A″", "area_percent_of_strongest": 40, "kinetic_energy_and_motion": "H 92%; stretches O–H"}, {"frequency_cm-1": 3485, "symmetry": "A′", "area_percent_of_strongest": 48, "kinetic_energy_and_motion": "H 95%; stretches O–H"}, {"frequency_cm-1": 3490, "symmetry": "A″", "area_percent_of_strongest": 6, "kinetic_energy_and_motion": "H 95%; stretches O–H"}], "optical_modes_by_where_symmetry_allows_them": {"Raman and infrared": "67A′ + 68A″"}, "mean_electronic_permittivity": 2.02}, "ground_state": {"method": "r²SCAN+rVV10", "program": "dft", "energy_above_hull_meV_per_atom": 0, "magnetic_order": "none"}, "notes_on_the_results": {"notes": ["Its lines under 50 cm⁻¹ aren't counted among the strongest, in the shares or in the efficiencies. They lie close to the laser's own line, and their areas go nearly as the inverse square of an unsure frequency. As calculated, and in percent of the strongest line above 50 cm⁻¹, the area is under 1 at 44 cm⁻¹.", "The line at 3405 cm⁻¹ is 98% as strong as the strongest, so a small error could make them change places.", "In the vibration at 3377 cm⁻¹, with the largest move of an atom taken as 0.1 Å, the first-order changes of length include −0.07 to +0.11 Å for O–H (0.98 to 1.09 Å long, and changing most at 0.98).", "For the three strongest lines above 50 cm⁻¹, the sites with at least 15% of the kinetic energy are: H5 (36%), H8 (20%) and H4 (15%) in the A′ line at 3377 cm⁻¹; H3 (66%) and H5 (20%) in the A′ line at 3405 cm⁻¹; H3 (40%) and H11 (19%) in the A″ line at 3380 cm⁻¹. An element's sites are numbered in the structure's order.", "Polar modes are given at their transverse frequencies, with only the Raman area that is scattered within about 15 cm⁻¹ of those. Their longitudinal and oblique waves scatter at other frequencies, up to 3519 cm⁻¹, and are left out of the lines, the total and the shares."]}, "run_times": {"this_property": ["r²SCAN+rVV10 finite-difference Γ-point phonons with their ground state (46 atoms, 24 k-points): 13 min on 16 vCPUs (Intel Xeon).", "r²SCAN DFPT permittivity and Born charges with their ground state (46 atoms, 24 k-points, further k-points of its own for the field's response): 28 s on 16 vCPUs (Intel Xeon).", "r²SCAN DFPT Raman tensors and χ⁽²⁾ with their ground state (46 atoms, 20 k-points, 36-point k-mesh for the density and further k-points of its own for the field's response): 92 s on 16 vCPUs (Intel Xeon).", "Together these used 4.1 vCPU-hours."]}}